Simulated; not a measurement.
{"formula": "CaCu9Al4", "space_group": "I4/mcm", "property": "electric field gradients and quadrupole couplings", "method": {"name": "r²SCAN", "program": "dft", "known_error": "In our tests on 74 crystals, 83 quadrupole couplings of various elements lay typically 10% from the measured ones, and within 25% four times in five, though small ones can be far off."}, "notes": ["The gradients are for atoms at rest. Vzz is the tensor's principal value of largest size. A coupling is the size of eQVzz/h, for the isotope's tabulated quadrupole moment Q (Stone, IAEA, INDC(NDS)-0833, 2021). A site's number counts its element's sites in the structure's order."], "caution": "Some of these results are doubtful; see the notes after them.", "values": {"sites": {"Ca": {"Vzz_1e21_V_per_m2": -0.14, "asymmetry": 0.0, "isotope": "43Ca", "quadrupole_coupling_size_MHz": 0.139, "highest_NQR_line_MHz": 0.03}, "Cu1": {"Vzz_1e21_V_per_m2": 2.35, "asymmetry": 0.57, "Vzz_axis": "at right angles to c", "isotope": "63Cu", "quadrupole_coupling_size_MHz": 12.5, "highest_NQR_line_MHz": 6.59}, "Cu2": {"Vzz_1e21_V_per_m2": -1.4, "asymmetry": 0.62, "Vzz_axis": "at right angles to c (towards a neighbouring Cu)", "isotope": "63Cu", "quadrupole_coupling_size_MHz": 7.43, "highest_NQR_line_MHz": 3.95}, "Cu3": {"Vzz_1e21_V_per_m2": -2.04, "asymmetry": 0.2, "Vzz_axis": "at 44° to its shortest bond (to Al)", "isotope": "63Cu", "quadrupole_coupling_size_MHz": 10.9, "highest_NQR_line_MHz": 5.46}, "Al": {"Vzz_1e21_V_per_m2": -1.51, "asymmetry": 0.16, "isotope": "27Al", "quadrupole_coupling_size_MHz": 5.37, "highest_NQR_line_MHz": 1.6}}}, "structure": {"cell": {"a": 8.239, "c": 11.641}, "sites": [["Ca", "4a", 0, 0, 0.25], ["Cu", "4d", 0, 0.5, 0], ["Cu", "16k", 0.06, 0.2038, 0], ["Cu", "16l", 0.1143, 0.6143, 0.3219], ["Al", "16l", 0.1819, 0.6819, 0.121]], "relaxed_in": "r²SCAN", "starting_structure": "a calculated one from the Alexandria database"}, "ground_state": {"method": "r²SCAN", "program": "dft", "energy_above_hull_meV_per_atom": 1, "magnetic_order": "none"}, "notes_on_the_results": {"notes": ["By Löwdin's projections, Cu1's d orbitals hold 9.76 electrons, and dxy + dx²−y² − (dxz + dyz)/2 − dz² is +0.02, with z along the axis of Vzz; Cu2's d orbitals hold 9.74 electrons, and dxy + dx²−y² − (dxz + dyz)/2 − dz² is −0.03, with z along the axis of Vzz; Cu3's d orbitals hold 9.74 electrons, and dxy + dx²−y² − (dxz + dyz)/2 − dz² is +0.01, with z along the axis of Vzz. These counts move charge from anions to cations, so they compare only between sites with like neighbours, and to about 0.03 electron. A positive imbalance makes Vzz more positive, but uneven p orbitals, which aren't counted, often outweigh it.", "At Ca and Al, a coarser mesh of k-points may change the gradient by up to a quarter, or by 0.04 × 10²¹ V/m² where it is small."]}, "run_times": {"this_property": ["r²SCAN single point with electric field gradients (28 atoms, 7×7×7 k-mesh): 37 s on 16 vCPUs (Intel Xeon).", "r²SCAN single point with electric field gradients (28 atoms, 5×5×5 k-mesh): 57 s on 4 vCPUs (Intel Xeon).", "r²SCAN single point (28 atoms, 6×6×6 k-mesh): 47 s on 16 vCPUs (Intel Xeon).", "Together these used 26 vCPU-minutes."]}}